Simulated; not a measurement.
{"formula": "CaAl2As2", "space_group": "R-3m", "property": "lattice thermal conductivity", "of": {"temperature_K": 300}, "method": {"name": "the phonons' Boltzmann equation with three-phonon, four-phonon and isotope scattering, and wave-like tunnelling between branches, on forces from r²SCAN", "program": "The DFT code, phono3py 4.13 and FourPhonon 1.3, with our own scripts for the force constants", "known_error": "In our test of r²SCAN near 300 K on 44 crystals that are bonded in three dimensions, it lay typically 13% above single crystals' measured values and 50% above polycrystals', and one in ten was off by a factor of 2."}, "notes": ["The conductivity is a mean over directions, for the perfect lattice as it is at 0 K, whether or not that survives to this temperature.", "The force constants were fitted to the forces in 114 randomly displaced supercells, with Born charges found by perturbation theory with r²SCAN.", "The strongest bonds set the cubic forces' share, which says little of a loosely held atom.", "The carriers' medians are weighted by the heat that each mode carries, and that of the free path needn't be the product of the other two. These medians follow whichever modes still carry the heat, so more scattering can raise them.", "Branches are counted from the lowest at each wavevector.", "The phonons' mesh has 2,601 wavevectors, and a listed mode's share of the heat is that of all its equivalent wavevectors together. The modes nearest Γ also stand for the longer waves that the mesh misses, so their shares, and those of the lowest frequencies, depend on the mesh.", "Tunnelling between branches is in the conductivity, and is left out of the shares of the heat and of the medians.", "The grains' walls are taken to scatter every phonon. The values by axis within one grain include tunnelling.", "The crystal is taken as perfectly ordered, and any mixing of its elements on one kind of site, as in a solid solution, would usually lower the conductivity, and greatly if their masses differ widely.", "Wavevectors q are in the reciprocal axes of the conventional cell."], "caution": "The crystal's structure or ground state is in some doubt; see the notes after the results.", "structure": {"cell": {"a": 3.976, "c": 25.49}, "sites": [["Ca", "3a", 0, 0, 0], ["Al", "6c", 0, 0, 0.4497], ["As", "6c", 0, 0, 0.2577]], "relaxed_in": "r²SCAN", "starting_structure": "a calculated one, made by putting other elements into a structure from the Materials Project or the Crystallography Open Database and relaxing it with the learned potential PET-OMat"}, "values": {"conductivity_W_per_m_K": 14, "conductivity_by_axis_W_per_m_K": {"a": 15, "b": 15, "c": 12}, "isotopically_pure_conductivity_W_per_m_K": 14, "conductivity_in_100_nm_grains_W_per_m_K": 8.9, "conductivity_by_axis_within_one_100_nm_grain_W_per_m_K": {"a": 9.7, "b": 9.7, "c": 7.3}, "frequency_below_which_heat_is_carried_in_100_nm_grains_cm-1": {"50%": 99, "90%": 156}, "percent_of_heat_by_the_lowest_three_branches_in_100_nm_grains": 61, "lattice_thermal_diffusivity_mm2_per_s": 8.6, "isochoric_heat_capacity_MJ_per_m3_K": 1.62, "heat_carriers": {"median_free_path_nm": 43, "median_speed_km_per_s": 2.8, "median_lifetime_ps": 14, "percent_of_heat_capacity_that_carries_half_the_heat": 4.1}, "frequency_below_which_heat_is_carried_cm-1": {"50%": 88, "90%": 143}, "percent_of_heat_by_frequency_cm-1": {"0 to 40": 16, "40 to 60": 13, "60 to 80": 16, "80 to 100": 18, "100 to 120": 14, "120 to 140": 11, "140 to 160": 6, "160 to 180": 2, "over 180": 4}, "percent_of_heat_by_branch": {"1": 24, "2": 25, "3": 21, "4": 9, "5": 9, "6": 5, "7 to 15": 5}, "modes_that_carry_the_most_heat": [{"branch": 2, "at": "q = (1/17, 0, 1/3)", "equivalent_wavevectors": 6, "frequency_cm-1": 24, "speed_km_per_s": 3.5, "lifetime_ps": 250, "percent_of_heat": 2.9}, {"branch": 1, "at": "q = (1/17, 0, 1/3)", "equivalent_wavevectors": 6, "frequency_cm-1": 21, "speed_km_per_s": 3.0, "lifetime_ps": 240, "percent_of_heat": 2.0}, {"branch": 3, "at": "q = (0, 0, 1/3)", "equivalent_wavevectors": 2, "frequency_cm-1": 26, "speed_km_per_s": 5.8, "lifetime_ps": 160, "percent_of_heat": 1.6}, {"branch": 3, "at": "q = (0, 1/17, 1/3)", "equivalent_wavevectors": 6, "frequency_cm-1": 39, "speed_km_per_s": 5.4, "lifetime_ps": 50, "percent_of_heat": 1.3}, {"branch": 3, "at": "q = (1/17, 0, 0)", "equivalent_wavevectors": 6, "frequency_cm-1": 35, "speed_km_per_s": 6.3, "lifetime_ps": 27, "percent_of_heat": 1.2}, {"branch": 1, "at": "q = (0, 1/17, 2/3)", "equivalent_wavevectors": 6, "frequency_cm-1": 34, "speed_km_per_s": 3.4, "lifetime_ps": 130, "percent_of_heat": 1.0}, {"branch": 2, "at": "q = (1/17, 0, 0)", "equivalent_wavevectors": 6, "frequency_cm-1": 21, "speed_km_per_s": 3.9, "lifetime_ps": 60, "percent_of_heat": 1.0}, {"branch": 3, "at": "q = (1/17, 1/17, 1/3)", "equivalent_wavevectors": 12, "frequency_cm-1": 65, "speed_km_per_s": 5.9, "lifetime_ps": 17, "percent_of_heat": 0.9}], "heat_capacity_weighted_anharmonic_linewidth_percent_of_frequency": 0.76, "cubic_forces_at_classical_thermal_displacements_percent_of_harmonic": 19, "four_phonon_percent_of_heat_carrying_phonons_scattering": 8, "tunnelling_percent_of_conductivity": 1}, "ground_state": {"method": "r²SCAN", "program": "dft", "energy_above_hull_meV_per_atom": 34, "magnetic_order": "none"}, "notes_on_the_results": {"notes": ["The conductivity would be 9% higher without four-phonon scattering, and unchanged in the relaxation-time approximation.", "Our own correction for the longest sound waves, which phono3py's mesh samples poorly, gives 5% of the conductivity.", "By the fitted force constants, the lowest optical mode at Γ is 92 cm⁻¹, moving the atoms mostly perpendicular to c, with 72% of its kinetic energy on As and 28% on Al; and the lowest mode of the waves that double the cell, at q = (0, 0, 3/2), is 55 cm⁻¹, moving the atoms mostly perpendicular to c, with 60% of its kinetic energy on As, 22% on Ca and 18% on Al. A mode can be low because its atoms are heavy, so these shares needn't show which atom is held most loosely.", "A separate calculation of its harmonic spectrum, by frozen waves, found no imaginary mode at its own wavevectors.", "The remaining notes are on the crystal's structure and ground state.", "In r²SCAN, a gap as narrow as this crystal's is often half the real one, or less."]}, "run_times": {"this_property": ["Drawing of randomly displaced supercells: 1 s on 4 vCPUs (AMD EPYC).", "r²SCAN single point, 110 runs: from 8 s (20 atoms, 36 k-points) to 30 s (30 atoms, 72 k-points) on 16 vCPUs (AMD EPYC), summing to 27 min.", "r²SCAN single point, 8 runs (20 atoms, 3×3×3 k-mesh): 21 to 22 s each on 4 vCPUs (AMD EPYC), summing to 2.9 min.", "r²SCAN DFPT permittivity and Born charges with their ground state (5 atoms, 242 k-points, 675-point k-mesh for the density and further k-points of its own for the field's response): 20 s on 16 vCPUs (AMD EPYC).", "phono3py and FourPhonon, phonon Boltzmann transport with three-phonon scattering and randomly sampled four-phonon processes, after a fit of force constants to given forces (5 atoms, 2,601 three-phonon q-points): 3.1 min on 16 vCPUs (AMD EPYC).", "Together these used 8.2 vCPU-hours."]}}